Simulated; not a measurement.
{"formula": "ZnV3O8", "space_group": "Cm", "property": "electric field gradients and quadrupole couplings", "method": {"name": "r²SCAN+U (U = 1 eV on V)", "program": "dft", "known_error": "In our tests on 74 crystals, none a known magnet or with a U, 83 quadrupole couplings lay typically 10% from the measured ones, but small ones can be far off, and in four salts with nearly degenerate d orbitals Fe's Mössbauer splittings were mostly 1.6 to 3 times too large."}, "notes": ["The gradients are for atoms at rest. Vzz is the tensor's principal value of largest size. A coupling is the size of eQVzz/h, for the isotope's tabulated quadrupole moment Q (Stone, IAEA, INDC(NDS)-0833, 2021). A site's number counts its element's sites in the structure's order.", "The gradients are those of the magnetic state, whose order, uneven filling of the orbitals or slight distortion can give a site a gradient or an asymmetry that the structure's symmetry forbids. Where it makes a site's atoms differ, the largest is given. An NQR line leaves out the hyperfine field of that order, which would split it.", "The remaining notes are on the crystal's structure and ground state.", "r²SCAN+U can choose the wrong magnetic order, or give one to a crystal that really has none.", "A U can give moments to a compound with one d electron that really has none, as it does the metal SrVO₃, and VO₂, whose ions really pair."], "caution": "Some of these results are doubtful; see the notes after them.", "structure": {"cell": {"a": 12.074, "b": 3.658, "c": 6.478, "beta": 106.25}, "sites": [["Zn", "2a", 0, 0, 0], ["V", "2a", 0.101, 0, 0.5708], ["V", "2a", 0.2969, 0, 0.0177], ["V", "2a", 0.4005, 0, 0.5886], ["O", "2a", 0.0706, 0, 0.312], ["O", "2a", 0.1527, 0, 0.9408], ["O", "2a", 0.2511, 0, 0.6509], ["O", "2a", 0.339, 0, 0.3082], ["O", "2a", 0.4421, 0, 0.922], ["O", "2a", 0.566, 0, 0.6085], ["O", "2a", 0.8179, 0, 0.0102], ["O", "2a", 0.9429, 0, 0.6265]], "relaxed_in": "r²SCAN+U (U = 1 eV on V)", "starting_structure": "a calculated one from the Alexandria database"}, "values": {"sites": {"Zn": {"Vzz_1e21_V_per_m2": -5.07, "asymmetry": 0.38, "isotope": "67Zn", "quadrupole_coupling_size_MHz": 14.9, "highest_NQR_line_MHz": 4.36}, "V1": {"Vzz_1e21_V_per_m2": -2.89, "asymmetry": 0.31, "Vzz_axis": "towards a neighbouring O", "isotope": "51V", "quadrupole_coupling_size_MHz": 3.64, "highest_NQR_line_MHz": 0.772}, "V2": {"Vzz_1e21_V_per_m2": 7.67, "asymmetry": 0.05, "Vzz_axis": "towards a neighbouring O", "isotope": "51V", "quadrupole_coupling_size_MHz": 9.64, "highest_NQR_line_MHz": 2.07}, "V3": {"Vzz_1e21_V_per_m2": 6.64, "asymmetry": 0.57, "Vzz_axis": "at 25° to its shortest bond (to O)", "isotope": "51V", "quadrupole_coupling_size_MHz": 8.35, "highest_NQR_line_MHz": 1.73}, "O1": {"Vzz_1e21_V_per_m2": 1.59, "asymmetry": 0.86, "isotope": "17O", "quadrupole_coupling_size_MHz": 0.982, "highest_NQR_line_MHz": 0.266}, "O2": {"Vzz_1e21_V_per_m2": 4.48, "asymmetry": 0.19, "isotope": "17O", "quadrupole_coupling_size_MHz": 2.77, "highest_NQR_line_MHz": 0.826}, "O3": {"Vzz_1e21_V_per_m2": -3.66, "asymmetry": 0.24, "isotope": "17O", "quadrupole_coupling_size_MHz": 2.26, "highest_NQR_line_MHz": 0.672}, "O4": {"Vzz_1e21_V_per_m2": 3.52, "asymmetry": 0.26, "isotope": "17O", "quadrupole_coupling_size_MHz": 2.18, "highest_NQR_line_MHz": 0.646}, "O5": {"Vzz_1e21_V_per_m2": 1.61, "asymmetry": 0.59, "isotope": "17O", "quadrupole_coupling_size_MHz": 0.998, "highest_NQR_line_MHz": 0.283}, "O6": {"Vzz_1e21_V_per_m2": -5.03, "asymmetry": 0.97, "isotope": "17O", "quadrupole_coupling_size_MHz": 3.11, "highest_NQR_line_MHz": 0.827}, "O7": {"Vzz_1e21_V_per_m2": 4.25, "asymmetry": 0.99, "isotope": "17O", "quadrupole_coupling_size_MHz": 2.63, "highest_NQR_line_MHz": 0.697}, "O8": {"Vzz_1e21_V_per_m2": 3.59, "asymmetry": 0.9, "isotope": "17O", "quadrupole_coupling_size_MHz": 2.22, "highest_NQR_line_MHz": 0.598}}}, "ground_state": {"method": "r²SCAN+U", "program": "dft", "energy_above_hull_meV_per_atom": 62, "magnetic_order": "ferromagnetic", "kind_of_order_is_decided_in_this_method": false}, "notes_on_the_results": {"notes": ["By Löwdin's projections, V1's d orbitals hold 3.17 electrons, and dxy + dx²−y² − (dxz + dyz)/2 − dz² is −0.04, with z along the axis of Vzz; V2's d orbitals hold 3.13 electrons, and dxy + dx²−y² − (dxz + dyz)/2 − dz² is +0.12, with z along the axis of Vzz; V3's d orbitals hold 3.14 electrons, and dxy + dx²−y² − (dxz + dyz)/2 − dz² is +0.48, with z along the axis of Vzz. These counts move charge from anions to cations, so they compare only between sites with like neighbours, and to about 0.03 electron. A positive imbalance makes Vzz more positive, but uneven p orbitals, which aren't counted, often outweigh it.", "Where the asymmetry is near 1, Vzz's sign and axis say little.", "The remaining notes are on the crystal's structure and ground state.", "The crystal lies 62 meV per atom above another structure of this formula, a measured one (COD 1525827) in space group Iba2.", "The magnetic order is undecided, since the lowest states are too close to rank with confidence.", "The electrons with a U may settle in several states, and this is the lowest that a search found in this cell."]}, "run_times": {"this_property": ["r²SCAN+U single point with electric field gradients (12 atoms, 288 k-points, spin-polarised): 29 s on 16 vCPUs (AMD EPYC).", "r²SCAN+U single point (12 atoms, 288 k-points, spin-polarised): 56 s on 16 vCPUs (Intel Xeon).", "Together these used 23 vCPU-minutes."]}}